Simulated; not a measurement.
{"subject": "In₂O₃ with Sc on 3.12% of the In sites (9.5×10²⁰ cm⁻³)", "series": ["Dopants on 3.12% of the In sites of In₂O₃ (9.5×10²⁰ cm⁻³)", "Sc on In in In₂O₃"], "host": {"name": "In₂O₃", "space_group": "Ia-3", "conventional_vectors_ang": {"a": [0.0, 0.0, -10.157], "b": [0.0, 10.157, 0.0], "c": [10.157, 0.0, 0.0]}, "about": "Its lattice was relaxed beforehand in our DFT code, with r²SCAN.", "conduction_edge_at": "Γ", "valence_edge_at": "0.19 of the way from Γ to H"}, "cell": {"about": "One neutral dopant in a periodic cell with the undoped lattice, so the dopants form an ordered array, all of them substitutional, with no pairs, clusters or compensating defects. It doesn't show whether so much can be dissolved, or how much of it would be active in a real sample. In particular, one neutral dopant can't form a negative DX centre by taking another's electron.", "formula": "In31O48Sc", "nearest_dopants_apart_ang": 10.2, "vectors_ang": [[10.157, 0.0, 0.0], [0.0, 10.157, 0.0], [0.0, 0.0, 10.157]]}, "structure": {"method": "r²SCAN in VASP 6.6.1 (our patched build), on a k-mesh of 3×3×3, through Γ, with our own optimiser. PBEsol first relaxed 12 starts with no symmetry in a cell of 80 atoms: the dopant on each of the 2 distinct sites, and on the best one or two, with its neighbours moved out or in, with a bond broken in either of two ways, and shaken. r²SCAN then relaxed the lowest few there, each with the symmetry that it nearly had, and the best once more with no symmetry and a bond stretched. A form with less symmetry is taken only if it's lower by about 0.03 eV. In r²SCAN, a dopant whose valence differs from the replaced atom's began with a moment, and unless one is given lost it, or was lower without it. A hybrid's own relaxation, which wasn't run, might trap a carrier that this leaves free.", "site": "In 24d, beside 6 O", "point_group": "2", "keeps_the_site's_symmetry": true, "dopant's_move_ang": 0.0, "bonds_ang": ["O 2.096", "O 2.096", "O 2.144", "O 2.144", "O 2.205", "O 2.205"], "the_replaced_atom's_bonds_ang": ["O 2.135", "O 2.135", "O 2.205", "O 2.205", "O 2.228", "O 2.228"], "atoms_near_the_dopant_ang": ["Sc 0.000 0.000 0.000", "O -1.523 -0.942 -1.090", "O -1.523 0.941 1.090", "O 0.734 -1.312 1.529", "O 0.734 1.312 -1.529", "O 1.211 -1.411 -1.186", "O 1.211 1.411 1.186", "In 2.187 0.000 2.532", "In 2.187 0.000 -2.533", "In -0.341 -2.189 -2.532", "In -0.341 2.189 2.532", "In 2.189 -2.537 0.335", "In 2.189 2.536 -0.335", "O 3.529 0.970 -1.114", "O 3.529 -0.970 1.114", "In -2.878 0.001 -2.531", "In -2.878 -0.001 2.531", "In -0.344 -2.873 2.532", "In -0.344 2.873 -2.532", "In -2.877 -2.531 -0.345", "In -2.877 2.530 0.345", "O -1.460 -1.342 3.512", "O -1.460 1.342 -3.512", "O 0.852 -0.966 -3.960", "O 0.852 0.965 3.960"], "other_forms": [{"energy_over_it_eV": 0.05, "site": "In 8b, beside 6 O", "point_group": "-3", "keeps_the_site's_symmetry": true, "dopant's_move_ang": 0.0, "bonds_ang": ["O 2.143", "O 2.143", "O 2.143", "O 2.143", "O 2.143", "O 2.143"]}], "notes": ["Another site or form lies close, and the other methods might prefer it."]}, "lattice_strain": {"method": "r²SCAN in VASP 6.6.1 (our patched build): the doped cell's stress, less the undoped cell's and corrected for the plane waves' cutoff and the forces left on its atoms, over the host's stiffness. This is the strain that would free the cell, to first order, averaged over the dopant's orientations. It includes the free carriers' own effect. The bands below are at the undoped lattice, and the gap's further change is the undoped host's under this strain, in r²SCAN.", "known_error": "Against measured lattices, for 17 dopants in Si, Ge, diamond, GaAs, GaSb and two oxides, the median error in the strain over the dopants' density was 0.25 Å³, or 9%, with every sign right, which passed our check. In those oxides, Nb's in SrTiO₃ was 1% too large, and Sn's in In₂O₃ 37% too small. It has no layered host.", "mean_linear_strain_percent": -0.08, "linear_strain_over_the_dopants'_density_ang3": -0.84, "gap's_further_change_eV": 0.014}, "bands": {"method": "Each method is a self-consistent run in VASP 6.6.1 (our patched build) on the structure above, with a Gaussian smearing of 0.08 eV and no spin–orbit coupling. Our own script unfolds its orbitals by projecting them on the host's Bloch states. A doped cell's band edge is where most of the weight of the host's edge state has gone, so the dopant's own states may lie in the gap beyond it. Where the dopant splits degenerate states, an edge or valley is the mean of those that fold onto one k-point of the cell. Changes are from the same cell with no dopant, and an edge's own shift is against the mean potential at the cores of the host's atoms beyond the dopant's neighbours. A share on an atom is that of the weight within all the atoms' spheres. Carriers count as free where over half of their orbital (or 35%, if that gives a whole number of them) lies on the host's few states nearest the edge, or nearly all on its nearest dozen, and the edge itself holds some. Two filled orbitals that share one such state evenly count as one. The plane waves reach 430 eV, with the PAW files In_d_GW, O_GW and Sc_sv. The array folds host states near the conduction edge onto each other, and the dopant's self-consistent potential mixes them. The scattering potential is the root-mean-square matrix element between those that first become nearly level, about 1.21 eV from the edge and 0.62 Å⁻¹ apart, times the cell's volume. Where a second band is nearly level at the same wavevector, the mean includes the element with it too, which may be zero by symmetry. In the Born approximation the rate of scattering between them goes as its square. It isn't a mobility, and says nothing of scattering between other states. It's left out where the dopant mixes them strongly with further levels.", "known_error": "For 11 isovalent dopants in tetrahedral hosts and In₂O₃, HSE06's change of gap, with the lattice free, always had the measured sign, and a median error of 0.02 eV, or 18% (15 to 34% in the meta-GGAs). It missed our check on the differences between one host's dopants. In our tests on F in ZnO and Al in Si, a cutoff of 620 eV with finer grids moved the meta-GGAs' change of gap, Fermi level and mass by at most 1%. For Al in 54 atoms of Si, a finer k-mesh moved HSE06's by 3%, 1% and under 1%. The array's shape matters. For 147 dopants in two shapes of cell, scaled to one concentration, r²SCAN's change of gap differed by a median of 0.012 eV (28% of it), and for one in ten by over 0.04 eV, or more than its own size. ", "HSE06, a screened hybrid": {"k_mesh": "2×2×2, shifted off Γ", "spin": "It was run without spin.", "outcome": "It gives no free carriers.", "undoped_gap_eV": 2.587, "gap_change_eV": 0.092, "conduction_edge": {"shift_eV": 0.091, "weight_kept_percent": 98, "on_the_dopant_percent": 0.6}, "valence_edge": {"shift_eV": -0.001, "weight_kept_percent": 96, "on_the_dopant_percent": 0.1}, "gap_between_the_cell's_filled_and_empty_bands_at_the_k_points_run_eV": 2.663, "conduction_band_at_the_level_that_one_electron_for_each_dopant_would_reach": {"slope_over_the_undoped_band's": 0.98, "with_only_the_seven_nearest_put_down_to_the_array": 0.98, "with_the_array's_own_slowing": 0.97, "weight_kept_percent": 98, "on_the_dopant_percent": 0.4, "on_the_replaced_atom_when_undoped_percent": 1.6}, "scattering_potential_for_electrons_eV_ang3": 54.0}, "r²SCAN, a meta-GGA": {"k_mesh": "3×3×3, through Γ", "spin": "It was run without spin.", "outcome": "It gives no free carriers.", "undoped_gap_eV": 1.647, "gap_change_eV": 0.096, "conduction_edge": {"shift_eV": 0.094, "weight_kept_percent": 98, "on_the_dopant_percent": 0.6}, "valence_edge": {"shift_eV": -0.002, "weight_kept_percent": 96, "on_the_dopant_percent": 0.1}, "gap_between_the_cell's_filled_and_empty_bands_at_the_k_points_run_eV": 1.728, "conduction_band_at_the_level_that_one_electron_for_each_dopant_would_reach": {"slope_over_the_undoped_band's": 0.98, "with_only_the_seven_nearest_put_down_to_the_array": 0.98, "with_the_array's_own_slowing": 0.97, "weight_kept_percent": 98, "on_the_dopant_percent": 0.4, "on_the_replaced_atom_when_undoped_percent": 1.7}, "scattering_potential_for_electrons_eV_ang3": 51.0}, "TASK, a meta-GGA made for band gaps": {"k_mesh": "3×3×3, through Γ", "spin": "It was run without spin.", "outcome": "It gives no free carriers.", "undoped_gap_eV": 2.672, "gap_change_eV": 0.096, "conduction_edge": {"shift_eV": 0.093, "weight_kept_percent": 98, "on_the_dopant_percent": 0.5}, "valence_edge": {"shift_eV": -0.003, "weight_kept_percent": 96, "on_the_dopant_percent": 0.1}, "gap_between_the_cell's_filled_and_empty_bands_at_the_k_points_run_eV": 2.752, "conduction_band_at_the_level_that_one_electron_for_each_dopant_would_reach": {"slope_over_the_undoped_band's": 0.98, "with_only_the_seven_nearest_put_down_to_the_array": 0.98, "with_the_array's_own_slowing": 0.97, "weight_kept_percent": 98, "on_the_dopant_percent": 0.4, "on_the_replaced_atom_when_undoped_percent": 1.7}, "scattering_potential_for_electrons_eV_ang3": 60.0}, "LAK, a meta-GGA made for gaps and bonding": {"k_mesh": "3×3×3, through Γ", "spin": "It was run without spin.", "outcome": "It gives no free carriers.", "undoped_gap_eV": 1.913, "gap_change_eV": 0.09, "conduction_edge": {"shift_eV": 0.089, "weight_kept_percent": 98, "on_the_dopant_percent": 0.6}, "valence_edge": {"shift_eV": -0.001, "weight_kept_percent": 96, "on_the_dopant_percent": 0.1}, "gap_between_the_cell's_filled_and_empty_bands_at_the_k_points_run_eV": 1.989, "conduction_band_at_the_level_that_one_electron_for_each_dopant_would_reach": {"slope_over_the_undoped_band's": 0.98, "with_only_the_seven_nearest_put_down_to_the_array": 0.98, "with_the_array's_own_slowing": 0.97, "weight_kept_percent": 98, "on_the_dopant_percent": 0.5, "on_the_replaced_atom_when_undoped_percent": 1.7}, "scattering_potential_for_electrons_eV_ang3": 52.0}, "agreement": "The methods agree on the number of free carriers. At the undoped lattice the gap widens in HSE06, r²SCAN, TASK and LAK."}, "run_times": ["PBEsol relaxation of a doped cell in VASP, 12 runs (80 atoms): 363 to 825 s each on 8 vCPUs (AMD EPYC, Intel Xeon).", "r²SCAN relaxation of a doped cell in VASP, 3 runs (80 atoms): 2,004 to 5,279 s each on 32 vCPUs (AMD EPYC).", "r²SCAN bands of the doped cell in VASP (80 atoms): 2,446 s on 32 vCPUs (AMD EPYC).", "r²SCAN bands of the undoped cell in VASP (80 atoms): 659 s on 32 vCPUs (AMD EPYC).", "TASK bands of the doped cell in VASP (80 atoms): 3,040 s on 32 vCPUs (Intel Xeon).", "the undoped cell's bands in VASP, with no result: 1,878 s on 32 vCPUs (Intel Xeon).", "TASK bands of the undoped cell in VASP (80 atoms): 966 s on 32 vCPUs (AMD EPYC).", "LAK bands of the doped cell in VASP (80 atoms): 1,876 s on 32 vCPUs (AMD EPYC).", "LAK bands of the undoped cell in VASP (80 atoms): 661 s on 32 vCPUs (Intel Xeon).", "HSE06 bands of the doped cell in VASP (80 atoms): 8,947 s on 32 vCPUs (AMD EPYC).", "HSE06 bands of the undoped cell in VASP (80 atoms): 4,072 s on 32 vCPUs (AMD EPYC).", "r²SCAN stress of the doped cell in VASP (80 atoms): 2,036 s on 32 vCPUs (AMD EPYC).", "r²SCAN stress of the undoped cell in VASP (80 atoms): 1,470 s on 16 vCPUs (AMD EPYC)."]}